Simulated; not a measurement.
{"formula": "TaWTe4", "space_group": "Cm", "property": "plasma frequency and Fermi velocity", "method": {"name": "r²SCAN+rVV10", "program": "The DFT code and BoltzTraP2 26.3.1", "known_error": "In our tests on 28 metals, its plasma frequencies missed the measured ones by 13% in the median and were mostly too high, most of all in the magnets Fe and FeSn, at 1.7 and 2.6 times the measured."}, "notes": ["BoltzTraP2 interpolated the bands from 384 irreducible k-points. The sums over the Fermi surface are at 300 K, without spin–orbit coupling. The plasma frequency is Drude's, unscreened. All electrons are taken to have one mean free path λ, which isn't calculated. Correlations that make electrons heavier are left out."], "structure": {"cell": {"a": 14.5, "b": 3.541, "c": 6.491, "beta": 109.9}, "sites": [["Ta", "2a", 0, 0, 0], ["W", "2a", 0.4867, 0, 0.6319], ["Te", "2a", 0.0961, 0, 0.4724], ["Te", "2a", 0.3904, 0, 0.1705], ["Te", "2a", 0.6468, 0, 1.0092], ["Te", "2a", 0.8417, 0, 0.6173]], "relaxed_in": "r²SCAN+rVV10", "starting_structure": "a calculated one from the Alexandria database"}, "values": {"plasma_frequency_eV": 2.44, "rms_fermi_velocity_1e5_m_per_s": 3.94, "resistivity_times_mean_free_path_1e-16_ohm_m2": 35.2, "lowest_plasma_frequency_eV": 1.34, "highest_plasma_frequency_eV": 3.39, "resistivity_times_mean_free_path_along_best_axis_1e-16_ohm_m2": 20.6, "resistivity_times_mean_free_path_along_worst_axis_1e-16_ohm_m2": 94.9}, "ground_state": {"method": "r²SCAN+rVV10", "program": "dft", "energy_above_hull_meV_per_atom": 10, "magnetic_order": "none"}, "notes_on_the_results": {"notes": ["The plasma frequency is 3.39 eV along b, 2.12 at 3° from c and 1.34 at 3° from the normal to the bc plane, with a root mean square of 2.44. On their own k-mesh, these sums have 0.38 states per eV and atom at the Fermi level.", "The resistivity times λ is 20.6 × 10⁻¹⁶ Ω m² along b, 38.5 along c and 94.9 normal to the bc plane, with a harmonic mean of 35.2."]}, "run_times": {"this_property": ["r²SCAN+rVV10 single point with band energies, 3 runs (6 atoms, 288 k-points): from 11 s (bands at 144 k-points) to 15 s (bands at 320 k-points) on 16 vCPUs (AMD EPYC), summing to 40 s.", "BoltzTraP2, band interpolation and Boltzmann transport, 2 runs (6 atoms, 4 bands): 2 s (144 irreducible k-points) and 2 s (384 irreducible k-points) on 4 vCPUs (AMD EPYC).", "Together these used 11 vCPU-minutes."]}}